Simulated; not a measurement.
{"formula": "Zn2TeSe", "space_group": "R3m", "property": "point defect", "of": {"defect": "F on Se's site"}, "method": {"name": "r²SCAN+rVV10 supercell at one k-point, searched from several starting structures in PBEsol, corrected for its size, and set against HSE06's band edges", "program": "VASP 6.6.1, with our DFT code for the band edges and the permittivity, and pydefect 0.10.1 for the correction", "known_error": "Twenty donors' levels were 0.15 eV from measured ones on average, but the seven deeper than 0.1 eV were 0.4 off and the worst 1.4; formation energies were 0.5 eV off for Schottky and Frenkel pairs, nearly all in halides, and a like calculation of neutral oxygen vacancies was 0.8 eV off."}, "notes": ["Charges from +1 to −1 were calculated, in a supercell of 48 atoms whose images lie 11.0 Å apart. There, at one mean-value k-point, away from Γ, VASP relaxed eleven defect structures with PBEsol, and then, with r²SCAN+rVV10, the best at each charge that the defect held. A relaxation stops, often at its first step in the second functional, once it is predicted to gain under 4 meV more in the first or 8 meV in the second, and that gain is counted. One that runs out of steps may have up to 50 meV left. The size correction (after Kumagai and Oba) uses a static permittivity of 10.0 to 10.2 by axis.", "F₂ is taken as no richer than at 1000 K and 1 bar, and all else is at 0 K.", "Only the nearest neighbours are listed, so longer bonds may be left out.", "The remaining notes are on the crystal's structure and ground state.", "Without spin–orbit coupling, a narrow gap in r²SCAN+rVV10 of a compound of Sb, Te, Hg or Tl can be too wide as well as too narrow.", "With spin–orbit coupling a gap in r²SCAN+rVV10 is usually too narrow, so it needn't be nearer the real one than the gap without."], "caution": "Some of these results are doubtful; see the notes after them.", "structure": {"cell": {"a": 4.151, "c": 20.311}, "sites": [["Zn", "3a", 0, 0, 0], ["Zn", "3a", 0, 0, 0.4894], ["Te", "3a", 0, 0, 0.6189], ["Se", "3a", 0, 0, 0.1201]], "relaxed_in": "r²SCAN+rVV10", "starting_structure": "a calculated one from the Materials Project"}, "values": {"host_band_gap_eV": 1.55, "stable_charges": [1, -1], "transition_levels": [{"charges": "+1/-1", "above_valence_band_eV": 1.13, "below_conduction_band_eV": 0.41}], "formation_energy_with_fermi_level_at_valence_band_top_eV": {"+1": 0.62, "-1": 2.88}, "formation_energy_with_fermi_level_in_mid_gap_eV": 1.39, "growth_for_these_energies": {"favours_the_defect": "most", "chemical_potentials_from_elements_at_0_K_eV": {"F": -3.93, "Se": -1.66}, "in_equilibrium_with": ["the phases into which the crystal would decompose, in its place", "elemental Zn", "solid ZnSe from the Materials Project", "solid ZnF₂ from the Materials Project"]}}, "ground_state": {"method": "r²SCAN+rVV10", "program": "our DFT code", "energy_above_hull_meV_per_atom": 31, "magnetic_order": "none"}, "notes_on_the_results": {"notes": ["Aligned by the mean electrostatic potential, HSE06's valence-band top lies 0.26 eV below r²SCAN+rVV10's, and its conduction-band bottom 0.26 eV above r²SCAN+rVV10's, whose gap is 1.03 eV with the supercell's settings. These values leave out spin–orbit coupling, which narrows the ground state's gap by 0.26 eV. Unless it is said below, a deep level stays put while those edges move, so its depth changes by that edge's shift.", "The level (+1/−1) takes more than one electron at once (negative U), and there the charge 0 lies 0.39 eV higher by a hydrogen-like estimate.", "At a charge of +1, it has 2 Zn at 2.00 Å, where Se had 4 Zn at 2.44 to 2.51 Å (of which 2 Zn are now 3.50 to 3.79 Å away), and lies 0.8 Å off the site. At a charge of −1, it has 3 Zn at 2.04 to 2.56 Å, where Se had 4 Zn at 2.44 to 2.51 Å (of which 1 Zn is now 3.30 Å away), and lies 1.1 Å off the site, and one Zn atom has moved 1.1 Å towards the defect's site.", "These energies put the crystal 31 meV per atom above its competing phases of other formulas, so it is taken as level with them, which narrows the chemical potentials' range or fixes them.", "The remaining notes are on the crystal's structure and ground state.", "Another structure of this formula, one from Alexandria in space group I-42d, lies 17 meV per atom below the crystal."]}, "run_times": {"this_property": ["Our DFT code, r²SCAN single point, 2 runs (4 atoms): 4 s (108 k-points) and 7 s (392 k-points) on 4 vCPUs.", "Our DFT code, r²SCAN single point with band energies, 3 runs (4 atoms): from 5 s (108 k-points, bands at 68 k-points) to 9 s (108 k-points, bands at 3 k-points) on 4 vCPUs, summing to 19 s.", "Our DFT code, HSE06 single point (4 atoms, 196 k-points): 26 s on 16 vCPUs (Intel Xeon).", "Our DFT code, r²SCAN DFPT Γ-point phonons, permittivity and Born charges with their ground state (4 atoms, 256 k-points, 864-point k-mesh for the density and further k-points of its own for the field's response): 2.5 min on 4 vCPUs (Intel Xeon Platinum 8488C).", "pydefect, finite-size charge corrections, 10 runs: 2 to 4 s each on 4 vCPUs (AMD EPYC), summing to 30 s.", "Its runs, timed or not, include those on the perfect crystal, and any on an element, but not those behind its hull of competing phases."]}}